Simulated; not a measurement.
{"formula": "Hf2CuAu3", "space_group": "P4mm", "property": "relaxed structure and formation energy", "method": {"name": "r²SCAN", "program": "dft", "known_error": "On alloys and other crystals with few anions or none in our tests, it missed measured formation enthalpies by 0.05 eV per atom and volumes by 1.5% on average. Its competing phases and elements may have used any of our builds. Put on one zero, their energies agreed within 0.13 meV per atom in nine of ten, but about one magnetic run in fifty ended in another state."}, "notes": ["A learned potential took the relaxation's first steps, and DFT finished it. No distortion of lower symmetry was looked for, except any that an order of spins or orbitals brings, so the crystal may be unstable against one.", "In our tests the cohesive energies of 22 transition metals missed by 0.4 eV per atom on average, and a compound carries its elements' errors in proportion.", "The states at the Fermi level are averaged over about 0.1 eV.", "A label such as Hf1 counts that element's sites, in the structure's order.", "The formation energy is relative to hcp Hf, fcc Cu and fcc Au.", "Our list of phases has no other structure of this formula, so none was compared."], "structure": {"cell": {"a": 3.491, "c": 8.652}, "sites": [["Hf", "1a", 0, 0, 0], ["Hf", "1b", 0.5, 0.5, 0.4921], ["Cu", "1a", 0, 0, 0.3264], ["Au", "1a", 0, 0, 0.6556], ["Au", "1b", 0.5, 0.5, 0.1769], ["Au", "1b", 0.5, 0.5, 0.8309]], "relaxed_in": "r²SCAN", "before_relaxation": {"source": "a calculated one from the Open Quantum Materials Database", "space_group": "P4mm", "cell": {"a": 3.513, "c": 8.725}, "sites": [["Hf", "1a", 0, 0, 0], ["Hf", "1b", 0.5, 0.5, 0.4913], ["Cu", "1a", 0, 0, 0.3271], ["Au", "1a", 0, 0, 0.6534], ["Au", "1b", 0.5, 0.5, 0.1764], ["Au", "1b", 0.5, 0.5, 0.8308]]}}, "values": {"formation_energy_eV_per_atom": -0.478, "energy_above_hull_meV_per_atom": 42, "cohesive_energy_eV_per_atom": 4.96, "band_gap_eV": 0.0, "states_at_fermi_level_per_eV_per_atom": 0.29, "unenhanced_sommerfeld_coefficient_mJ_per_K2_per_mol_of_atoms": 0.68, "density_g_per_cm3": 15.93, "volume_Å3_per_atom": 17.57, "magnetic_order": "antiferromagnetic", "kind_of_order_is_decided_in_this_method": true, "net_moment_μB_per_formula_unit": 0.0, "dimensions_of_bonding": 3, "is_polar": true, "nearest_neighbours_Å": {"Hf–Au": 2.73, "Cu–Au": 2.79, "Hf–Cu": 2.82}, "neighbours": {"Hf1": "1 Cu at 2.82 Å, 9 Au (4 at 2.87, 4 at 2.90 and 1 at 2.98 Å) and 4 Hf at 3.49 Å", "Hf2": "6 Au (1 at 2.73, 4 at 2.84 and 1 at 2.93 Å), 4 Cu at 2.85 Å and 4 Hf at 3.49 Å", "Cu": "5 Au (4 at 2.79 and 1 at 2.85 Å) and 5 Hf (1 at 2.82 and 4 at 2.85 Å)", "Au1": "5 Hf (4 at 2.84 and 1 at 2.98 Å), 1 Cu at 2.85 Å and 4 Au at 2.90 Å", "Au2": "5 Hf (1 at 2.73 and 4 at 2.90 Å), 4 Cu at 2.79 Å and 1 Au at 2.99 Å", "Au3": "5 Hf (4 at 2.87 and 1 at 2.93 Å) and 5 Au (4 at 2.90 and 1 at 2.99 Å)"}, "shortest_distances_of_other_pairs_Å": {"Cu–Cu": 3.49}, "lowest_mixture_of_other_formulas": [{"formula": "Hf7Au10", "space_group": "Cmce", "share_of_atoms": 0.531, "formation_energy_eV_per_atom": -0.603, "structure_is_from": "the Materials Project"}, {"formula": "HfCu4Au", "space_group": "F-43m", "share_of_atoms": 0.25, "formation_energy_eV_per_atom": -0.281, "structure_is_from": "OQMD"}, {"formula": "HfAu2", "space_group": "I4/mmm", "share_of_atoms": 0.219, "formation_energy_eV_per_atom": -0.596, "structure_is_from": "the Materials Project"}], "energy_above_that_mixture_meV_per_atom": 42}, "notes_on_the_results": {"notes": ["The hull is built from a list of measured and predicted phases of these elements, in the same method. Most of those were relaxed by a learned potential and then loosely by DFT, which in a few left the potential's cell as it was. Unlike the crystal, the competing phases and elements weren't searched for opposed orders of spins that no one atom holds, which could lower some of them.", "Each spin is spread over several atoms or lies between them. The spin density's absolute value adds up to 0.57 μB per formula unit, and the moments within atomic spheres, without their signs, to 0.31. The state that counts as parallel spins has a net moment of 0.40 μB per formula unit. DFT often gives a metal weak moments that the real one lacks, so this one's may not be real.", "Its electrons could fill whole bands, but these overlap the next by at least 0.83 eV.", "Its bands and formation energy have no values with spin–orbit coupling, since the run with it ended with other moments than the run without, which may or may not be the coupling's doing. Those runs have no gap, with the coupling or without it.", "In a separate calculation of its elastic constants at 0 K, a strain lowered the structure's energy, so it came out mechanically unstable. These values are for it undistorted. That separate calculation had parallel spins, on the nearly identical structure to which they relax."]}, "run_times": {"relaxation_and_ground_state": ["The learned potential PET-MAD, first guess at the structure, which DFT may not use (6 atoms): 11 s on 4 vCPUs (Intel Xeon).", "r²SCAN single point, 12 runs: from 8 s (6 atoms, 294 k-points, light settings) to 89 s (12 atoms, 150 k-points, spin-polarised, light settings) on 4 vCPUs (AMD EPYC), summing to 4.8 min.", "r²SCAN single point (12 atoms, 144 k-points, spin-polarised, light settings): 32 s on 16 vCPUs (AMD EPYC).", "r²SCAN relaxation, 3 runs (6 atoms): from 17 s (384 k-points, spin-polarised, 5 steps) to 21 s (784 k-points, spin-polarised, 4 steps) on 16 vCPUs (AMD EPYC), summing to 57 s.", "r²SCAN single point, 20 runs (spin-polarised): from 16 s (6 atoms, 128 k-points, light settings) to 6.8 min (12 atoms, 400 k-points) on 4 vCPUs (Intel Xeon), summing to 39 min.", "r²SCAN single point with band energies (12 atoms, 392 k-points, bands at 130 k-points, spin-polarised): 7.1 min on 4 vCPUs (Intel Xeon).", "r²SCAN single point with density of states (12 atoms, 98 k-points, 784-point k-mesh for the density of states, spin-polarised): 1.8 min on 4 vCPUs (Intel Xeon).", "r²SCAN+SOC single point with density of states, 2 runs (12 atoms, 98 k-points, 784-point k-mesh for the density of states): 30 to 32 min each on 4 vCPUs (Intel Xeon).", "Together these used 8.0 vCPU-hours."]}}